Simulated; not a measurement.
{"formula": "La2InSn", "space_group": "Imma", "property": "orbital make-up of the electronic states", "method": {"name": "r²SCAN, with Löwdin's projections of the states", "program": "our DFT code", "known_error": "In our tests on 61 crystals, our DFT code and VASP agreed within 0.05 eV on a centre and 1 point on a share nine times in ten, but another choice of orbitals often changes a share by 10 to 60% of itself, and typically moves a centre by 0.1 eV, or by 0.3 for an early metal's d and 0.7 for a metal's p."}, "notes": ["Our DFT code projects the states on free atoms' orbitals, made orthogonal by Löwdin's method, and our own script averages over energy, so counts and shares are approximate.", "A shell's centre is the mean energy of the middle 80% of its filled states, over all its element's atoms, and its marks are the means around their 10% and 90% points. Its count includes its share of the bonds, so a formally empty shell has one too.", "Energies are from the Fermi level, and states are counted down to −12 eV, or −17 for La 5d, In 5s, In 5p, Sn 5s and Sn 5p. A shell may have gaps between its marks, so its centre is a mean and needn't be a level. Weight in a distant band can pull a mark far out, and the centre too.", "Densities of states are of both spins, and are converged to about 5%, except beside narrow peaks and in dips. Those at the Fermi level are averaged over about 0.1 eV, so beside a steep edge they take in its tail.", "The rest of the states lies in shells that aren't named, such as most elements' outer s, or in no orbital, as between the atoms. Most metals' empty p shells aren't projected on, so their neighbours' counts and shares take in part of that weight.", "The d shell of La is wide enough to take in part of the neighbours' states, so its weight in the filled states and at the Fermi level can be too high.", "The f shell of La is empty in the free atom, so its count is mixed in from other states, and its weight in the filled states and at the Fermi level depends much on the projection.", "These states are calculated without spin–orbit coupling, which would split In 5p and Sn 5p."], "caution": "The crystal's structure or ground state is in some doubt; see the notes after the results.", "values": {"filled_shells": {"La 5d": {"electrons_per_atom": 2.2, "centre_eV": -1.76, "lower_mark_eV": -5.7, "upper_mark_eV": -0.2}, "La 4f": {"electrons_per_atom": 0.1, "centre_eV": -1.12, "lower_mark_eV": -3.4, "upper_mark_eV": -0.2}, "In 5s": {"electrons_per_atom": 1.2, "centre_eV": -5.34, "lower_mark_eV": -7.0, "upper_mark_eV": -2.8}, "In 5p": {"electrons_per_atom": 1.9, "centre_eV": -1.74, "lower_mark_eV": -5.0, "upper_mark_eV": -0.5}, "Sn 5s": {"electrons_per_atom": 1.3, "centre_eV": -7.24, "lower_mark_eV": -8.0, "upper_mark_eV": -4.4}, "Sn 5p": {"electrons_per_atom": 2.7, "centre_eV": -1.94, "lower_mark_eV": -4.1, "upper_mark_eV": -0.8}}, "states_at_the_fermi_level_per_eV_per_atom": 0.59, "mean_states_per_eV_per_atom_in_ranges_from_the_fermi_level": {"−1.5 to 0 eV": 0.72, "−0.3 to 0 eV": 0.68, "0 to 0.3 eV": 0.57, "0 to 1.5 eV": 0.93}, "shares_at_the_fermi_level_percent": {"La 5d": 60, "In 5p": 18, "La 4f": 8, "Sn 5p": 7, "In 5s": 1, "Sn 5s": 1, "the rest": 4}, "states_at_the_fermi_level_per_eV_per_atom_of_its_element": {"La 5d": 0.71, "La 4f": 0.095, "In 5s": 0.034, "In 5p": 0.44, "Sn 5s": 0.021, "Sn 5p": 0.16}}, "structure": {"cell": {"a": 7.11, "b": 9.16, "c": 7.417}, "sites": [["La", "8g", 0.25, 0.0296, 0.25], ["In", "4e", 0, 0.25, 0.5438], ["Sn", "4e", 0, 0.25, 0.9567]], "relaxed_in": "r²SCAN", "starting_structure": "a calculated one from the Alexandria database"}, "ground_state": {"method": "r²SCAN", "program": "our DFT code", "energy_above_hull_meV_per_atom": 63, "magnetic_order": "antiferromagnetic"}, "notes_on_the_results": {"notes": ["Within 1.5 eV of the Fermi level the density of states, per eV and atom and averaged over about 0.1 eV, is highest (1.82) at the upper end of that range. Within 1.5 eV of the Fermi level it is lowest (0.48) at −0.65 eV.", "The remaining notes are on the crystal's structure and ground state.", "Another structure of this formula, one from Alexandria in space group Amm2, lies 54 meV per atom below the crystal.", "Only some starts reach its moments, and DFT often gives such a metal moments that the real one lacks, so this one's may not be real."]}, "run_times": {"this_property": ["Our DFT code, r²SCAN single point with density of states (8 atoms, 7×7×7 k-mesh, 13×13×13 k-mesh for the density of states, spin-polarised): 2.7 min on 16 vCPUs (AMD EPYC)."]}}